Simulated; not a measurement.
{"formula": "Sr3GeO5", "space_group": "P4/ncc", "property": "doping limits", "method": {"name": "r²SCAN supercells of the charged native defects, at one k-point, corrected for their size, and set against HSE06's band edges", "program": "VASP 6.6.1, with our DFT code for the band edges and the permittivity, and pydefect 0.10.1 for the correction", "known_error": "Where two crystals' limits differed by 0.75 eV or more, the one with the lower value had reached the higher measured carrier density in 26 of 26 p-type pairs, mostly against three oxides, and 36 of 47 n-type ones, and in wide gaps the limits can be too hopeful by 0.7 eV or more."}, "notes": ["The limits are from vacancies of Sr, Ge and O; the vacancy of a whole GeO₄ ion; interstitial Sr, Ge and O; the antisites O on Sr, O on Ge, Sr on O, Ge on O and Ge on Sr. Net charges are in brackets, with any spin. With its electrons paired, each is taken at its usual charges, or, if it has none, at growing charges of both signs, up to one that is too great for it, and beyond 4 only as far as its ions' full charges lead. Unpaired electrons are tried where one of those states has a level for them. A listed state needn't be the defect's stable one anywhere in the gap, and at a high charge may include carriers that the host traps beside it. No molecular ion was calculated as an interstitial. The supercell has 72 atoms, and its images lie 10.0 Å apart. There, at one mean-value k-point, away from Γ, VASP relaxed 96 defect structures with PBEsol, and then, with r²SCAN, each defect's best at each charge that it held. A relaxation stops, often at its first step in the second functional, once it is predicted to gain under 4 meV more in the first or 8 meV in the second, and that gain is counted. One that runs out of steps may have up to 50 meV left. The size correction (after Kumagai and Oba) uses a static permittivity of 11.0 to 14.0 by axis.", "A limit is the Fermi level at which the first of these native defects costs nothing, and says nothing of whether a dopant dissolves or is shallow.", "The remaining notes are on the crystal's structure and ground state.", "The gap in r²SCAN is typically 20 to 30% too narrow, by our tests."], "caution": "Some of these results are doubtful; see the notes after them.", "values": {"host_band_gap_eV": 4.62, "p_type_limit_above_valence_band_eV": 0.86, "n_type_limit_below_conduction_band_eV": 0.74, "growth_for_these_limits": "the best for each doping", "are_only_lower_bounds": true}, "structure": {"origin_choice": 2, "cell": {"a": 7.073, "c": 11.117}, "sites": [["Sr", "4c", 0.25, 0.25, -0.0114], ["Sr", "8f", 0.0559, 0.9441, 0.25], ["Ge", "4b", 0.75, 0.25, 0], ["O", "4c", 0.25, 0.25, 0.2079], ["O", "16g", 0.163, 0.5755, 0.4023]], "relaxed_in": "r²SCAN", "starting_structure": "a calculated one from the Materials Project"}, "ground_state": {"method": "r²SCAN", "program": "our DFT code", "energy_above_hull_meV_per_atom": 6, "magnetic_order": "none"}, "notes_on_the_results": {"notes": ["Aligned by the mean electrostatic potential, HSE06's valence-band top lies 0.75 eV below r²SCAN's, and its conduction-band bottom 0.21 eV above r²SCAN's, whose gap is 3.67 eV with the supercell's settings. The chemical potentials are bounded by the crystal's competing phases, calculated in our DFT code with r²SCAN at 0 K, and by O₂ at 1000 K and 1 bar, with free energies from CODATA and the NIST-JANAF tables. Any lower form of its own formula is ignored. These energies put the crystal 6 meV per atom above its competing phases of other formulas, which is within the functional's error, so it is taken as level with them, which narrows the chemical potentials' range or fixes them.", "p-type limit: 0.86 eV, counted from the valence-band top into the gap. With the Fermi level there, the O vacancy (2+) costs nothing. This is with chemical potentials, counted from the elements at 0 K, of −4.85 eV for Sr, −5.12 eV for Ge and −1.10 eV for O, in equilibrium with O₂ gas at 1000 K and 1 bar, solid SrO from the Materials Project and solid Sr₂GeO₄ from the Materials Project.", "In that growth, with the Fermi level at the valence-band top, the formation energies, in the order in which the donors would pin it, are −1.72 eV for the O vacancy (2+), −0.34 eV for the GeO₄ vacancy (4+), 0.02 eV for Sr on O (4+), 1.49 eV for interstitial Ge (4+), 0.86 eV for Ge on Sr (2+), 1.33 eV for the GeO₄ vacancy (3+, spin 1/2), 3.47 eV for Ge on O (4+), 1.98 eV for interstitial Sr (2+), 3.53 eV for interstitial Ge (3+, spin 1/2), 1.19 eV for the O vacancy (+, spin 1/2), 4.61 eV for Sr on O (3+, spin 1/2), 4.92 eV for Ge on O (3+, spin 1/2), 4.23 eV for interstitial Ge (2+), 5.42 eV for Sr on O (2+), 6.00 eV for Ge on O (2+), 3.71 eV for Ge on Sr (+, spin 1/2), 4.70 eV for O on Ge (+, spin 1/2), 5.35 eV for interstitial Sr (+, spin 1/2), 7.77 eV for interstitial Ge (+, spin 1/2), 8.58 eV for Sr on O (+, spin 1/2) and 8.93 eV for Ge on O (+, spin 1/2). Around the O vacancy (2+), its 5 nearest Sr (at first 2.44 to 2.60 Å away) move about 0.3 Å outwards.", "n-type limit: 0.74 eV, counted from the conduction-band bottom into the gap. With the Fermi level there, the Sr vacancy (2−) costs nothing. This is with chemical potentials, counted from the elements at 0 K, of −2.29 eV for Sr, 0.00 eV for Ge and −3.66 eV for O, in equilibrium with elemental Ge, solid SrO from the Materials Project and solid Sr₂GeO₄ from the Materials Project.", "In that growth, with the Fermi level at the conduction-band bottom, the formation energies, in the order in which the acceptors would pin it, are −1.48 eV for the Sr vacancy (2−), −1.88 eV for O on Sr (4−), −0.50 eV for interstitial O (2−), −0.93 eV for the Ge vacancy (4−), 0.99 eV for O on Sr (3−, spin 1/2), 1.73 eV for Ge on O (4−), 1.31 eV for the Ge vacancy (3−, spin 1/2), 1.89 eV for Ge on O (3−, spin 1/2), 2.65 eV for O on Ge (4−), 1.67 eV for Ge on O (2−), 2.22 eV for O on Sr (2−), 4.49 eV for O on Ge (3−, spin 1/2), 1.84 eV for the Sr vacancy (−, spin 1/2), 2.05 eV for interstitial O (−, spin 1/2), 2.75 eV for Ge on O (−, spin 1/2), 7.34 eV for O on Ge (2−), 5.26 eV for O on Sr (−, spin 1/2) and 10.00 eV for O on Ge (−, spin 1/2). Where a defect costs more at a greater charge, by these energies it never takes that charge with the Fermi level in the gap. For O on Ge (6−), Sr on O (2−), Sr on O (4−) and a lower form of Ge on O (4−) there is only a rough estimate from PBEsol, by which each would pin the Fermi level later. Around the Sr vacancy (2−), its 6 nearest O (at first 2.47 to 2.62 Å away) move by up to 0.4 Å outwards.", "HSE06 often falls short in a gap this wide. DD-RSH-CAM, a hybrid whose exact exchange follows the crystal's screening in r²SCAN, puts the band edges 6.3 eV apart, by our DFT code and without spin–orbit coupling. In oxides that is often 0.5 eV or more too wide. With its edges in place of HSE06's, the same defects would give a p-type limit of 2.02 eV and an n-type limit of 1.26 eV. In our tests on four oxides and nitrides, published n-type limits lay within about 0.2 eV of DD-RSH-CAM's, and three p-type ones between the two hybrids'.", "The GeO₄ vacancy (5+), O on Sr (2+), O on Ge (2+), Ge on O (6+) and Ge on O (5+) are left out, since each doesn't hold that charge here, and takes electrons from the valence band or from distant atoms. O on Sr (+) is left out, since it gave no energy, so a limit may in truth lie deeper in the gap. Whether a defect holds a charge was tested only in PBEsol or r²SCAN, so a state that is left out might be held with the Fermi level between r²SCAN's band edge and HSE06's. One of the runs for O on Sr (2+) gave no usable energy, so a cheaper form may have been missed.", "The remaining notes are on the crystal's structure and ground state.", "The crystal's relaxation moved far from the starting structure."]}, "run_times": {"this_property": ["Our DFT code, r²SCAN single point (36 atoms, 16 k-points): 11 s on 4 vCPUs (AMD EPYC).", "Our DFT code, HSE06 single point with band energies (36 atoms, 18 k-points, bands at 1 k-point): 2.1 min on 16 vCPUs (AMD EPYC).", "Our DFT code, r²SCAN single point with band energies (36 atoms, 32 k-points, bands at 4 k-points): 17 s on 4 vCPUs (AMD EPYC).", "Our DFT code, r²SCAN DFPT Γ-point phonons, permittivity and Born charges with their ground state (36 atoms, 16 k-points, further k-points of its own for the field's response): 82 s on 16 vCPUs (AMD EPYC).", "pydefect, finite-size charge corrections, 132 runs: 2 to 4 s each on 4 vCPUs, summing to 4.5 min.", "Our DFT code, r²SCAN DFPT permittivity and Born charges with their ground state (36 atoms, 16 k-points, further k-points of its own for the field's response): 42 s on 16 vCPUs (AMD EPYC).", "Our DFT code, RPA@r²SCAN dielectric matrix at one q-point with its ground state (36 atoms, 2 k-points, 2,320 empty bands, 100 eV screening cutoff): 5.5 min on 16 vCPUs (Intel Xeon).", "Our DFT code, DD-RSH-CAM single point (36 atoms, 18 k-points): 4.3 min on 16 vCPUs (Intel Xeon).", "Our DFT code, DD-RSH-CAM's screened stand-in single point with band energies (36 atoms, 18 k-points, bands at 1 k-point): 99 s on 16 vCPUs (AMD EPYC).", "Its runs, timed or not, include those on the perfect crystal, and any on an element, but not those behind its hull of competing phases."]}}